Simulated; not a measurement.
{"formula": "Zr2TaZn", "space_group": "Pmmm", "property": "optical response and colour of a metal", "method": {"name": "r²SCAN", "program": "dft", "known_error": "In our tests on 21 metals, its reflectance near 633 nm missed the measured one by 4 percentage points in the median, but by 19 to 28 in copper, TiN and AuAl₂, and in an earlier test by 38 in VN."}, "notes": ["The spectrum is that of independent particles, without local fields or spin–orbit coupling. The free electrons' damping isn't calculated, but taken as 0.1 eV. The transitions between bands are smeared by 0.1 eV, and their lifetimes, which would smooth peaks and dips, are left out.", "A reflectance is a flat surface's at normal incidence, and the colour is that of its mirror reflection in daylight. They and ε are means over polarisations. The film is free-standing and has that mean ε, and the sunlight is AM1.5G. The sphere is far smaller than the wavelength, and a value for a range is a mean over photon energy.", "The lowest plasmon is taken as the first energy at which ε₁ rises through zero with an ε₂ under 2, or under 5 if that zero is sharp. The strongest peak of energy loss can lie far higher. Over 8 eV ε₁ often grazes zero, so the plasmon can be many eV wide, and another zero could have counted. Its energy hasn't been tested against measurement."], "values": {"unscreened_plasma_energy_of_free_electrons_eV": 4.76, "least_unscreened_plasma_energy_over_polarisations_eV": 3.49, "polarisation_of_plasmon_and_onset": "along a", "lowest_plasmon_eV": 17.07, "interband_onset_eV": null, "reflectance_percent": {"450 nm": 55, "550 nm": 54, "633 nm": 61, "650 nm": 61}, "permittivity_at_633_nm": {"ε1": -4.9, "ε2": 24}, "interband_ε2": {"0.5 eV": 48, "0.75 eV": 37, "1 eV": 39, "1.25 eV": 37, "1.5 eV": 30, "2 eV": 22, "3 eV": 15, "5 eV": 9.7}, "plasmonic_quality_−ε1/ε2_at_633_nm": 0.21, "colour_CIELAB": {"L*": 79, "a*": 4, "b*": 1, "C*": 4}, "sunlight_absorbed_by_an_opaque_piece_percent": 39, "daylight_through_a_10_nm_film_percent": 22, "width_of_hyperbolic_range_eV": 0.0, "absorption_of_a_small_sphere_in_water_um2_per_um3": {"400 to 700 nm": 14, "700 to 1350 nm": 4.3}, "mean_interband_ε2_from_800_to_2500_nm": 38}, "structure": {"cell": {"a": 3.121, "b": 3.729, "c": 6.692}, "sites": [["Zr", "2q", 0, 0, 0.2564], ["Ta", "1f", 0.5, 0.5, 0], ["Zn", "1h", 0.5, 0.5, 0.5]], "relaxed_in": "r²SCAN", "starting_structure": "a calculated one from the Alexandria database"}, "ground_state": {"method": "r²SCAN", "program": "dft", "energy_above_hull_meV_per_atom": 81, "magnetic_order": "none"}, "notes_on_the_results": {"notes": ["The free electrons' plasma energy is 4.76 eV (5.5 along a, 5.0 along b and 3.5 along c). The plasmon is given for light polarised along a, where the crystal conducts best. With the transitions between bands, the lowest plasmon lies at 17.07 eV, where that polarisation's ε₁ rises through zero and ε₂, with the free electrons' part, is 0.48.", "For light polarised along a, the ε₂ of the transitions between bands is already over 1 at 0.3 eV, the lowest energy that is looked at, so no onset is given. A clear window, in which it stays under 1 just above the plasmon, is looked for only where the plasmon lies under 5 eV.", "The absorption of a small sphere of it in water has no strong, clear peak between 0.5 and 5 eV, but rises to 55 μm² per μm³ by 5 eV. The sphere's plasmon needs ε₁ near −3.5 and a small ε₂.", "From 0.54 eV to 1.58 eV, ε₁ is negative for one polarisation and positive for another, and that is the widest of several such stretches. But to count as hyperbolic it has to be larger in size than ε₂ in both, and no such range is 0.05 eV wide. Within that stretch it comes nearest at 0.80 eV, where ε is −28 + 40i along a, −16 + 39i along b and 23 + 45i along c."]}, "run_times": {"this_property": ["r²SCAN single point with independent-particle optics (4 atoms, 770 k-points, 385-point k-mesh for the optics, 65 bands, k·p interpolation between the k-points): 59 s on 4 vCPUs (Intel Xeon)."]}}